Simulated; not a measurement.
{"formula": "Sr2LaAu6", "space_group": "P6/mmm", "property": "orbital make-up of the electronic states", "method": {"name": "r²SCAN, with Löwdin's projections of the states", "program": "our DFT code", "known_error": "In our tests on 61 crystals, our DFT code and VASP agreed within 0.05 eV on a centre and 1 point on a share nine times in ten, but another choice of orbitals often changes a share by 10 to 60% of itself, and typically moves a centre by 0.1 eV, or by 0.3 for an early metal's d and 0.7 for a metal's p."}, "notes": ["Our DFT code projects the states on free atoms' orbitals, made orthogonal by Löwdin's method, and our own script averages over energy, so counts and shares are approximate.", "A shell's centre is the mean energy of the middle 80% of its filled states, over all its element's atoms, and its marks are the means around their 10% and 90% points. Its count includes its share of the bonds, so a formally empty shell has one too.", "Energies are from the Fermi level, and states are counted down to −12 eV, or −17 for La 5d. A shell may have gaps between its marks, so its centre is a mean and needn't be a level. Weight in a distant band can pull a mark far out, and the centre too.", "Densities of states are of both spins, and are converged to about 5%, except beside narrow peaks and in dips. Those at the Fermi level are averaged over about 0.1 eV, so beside a steep edge they take in its tail.", "The empty d shell of Sr is projected on for the shares, and not for the counts.", "The d shells of Sr and La are wide enough to take in part of the neighbours' states, so their weight in the filled states and at the Fermi level can be too high.", "The f shell of La is empty in the free atom, so its count is mixed in from other states, and its weight in the filled states and at the Fermi level depends much on the projection.", "These states are calculated without spin–orbit coupling, which would split Au 5d."], "caution": "Some of these results are doubtful; see the notes after them.", "structure": {"cell": {"a": 8.243, "c": 3.819}, "sites": [["Sr", "2c", "1/3", "2/3", 0], ["La", "1a", 0, 0, 0], ["Au", "6k", 0.3327, 0, 0.5]], "relaxed_in": "r²SCAN", "starting_structure": "a calculated one from the Alexandria database"}, "values": {"filled_shells": {"La 5d": {"electrons_per_atom": 2.1, "centre_eV": -2.94, "lower_mark_eV": -6.0, "upper_mark_eV": -0.2}, "La 4f": {"electrons_per_atom": 0.2, "centre_eV": -2.48, "lower_mark_eV": -5.5, "upper_mark_eV": -0.2}, "Au 5d": {"electrons_per_atom": 9.8, "centre_eV": -4.58, "lower_mark_eV": -5.9, "upper_mark_eV": -3.3}}, "states_at_the_fermi_level_per_eV_per_atom": 0.47, "mean_states_per_eV_per_atom_in_ranges_from_the_fermi_level": {"−1.5 to 0 eV": 0.28, "−0.3 to 0 eV": 0.36, "0 to 0.3 eV": 0.6, "0 to 1.5 eV": 0.76}, "shares_at_the_fermi_level_percent": {"La 5d": 27, "Sr 4d": 21, "Au 5d": 7, "La 4f": 4, "the rest": 42}, "states_at_the_fermi_level_per_eV_per_atom_of_its_element": {"Sr 4d": 0.44, "La 5d": 1.14, "La 4f": 0.16, "Au 5d": 0.049}}, "ground_state": {"method": "r²SCAN", "program": "our DFT code", "energy_above_hull_meV_per_atom": 14, "magnetic_order": "none"}, "notes_on_the_results": {"notes": ["Within 1.5 eV of the Fermi level the density of states, per eV and atom and averaged over about 0.1 eV, is highest (1.79) at the upper end of that range. Within 1.5 eV of the Fermi level it is lowest (0.19) at −1.10 eV.", "The rest of the states lies in shells that aren't named, such as most elements' outer s, or in no orbital, as between the atoms. At the Fermi level it is so large that the named shells are a poor description. Most metals' empty p shells aren't projected on, so their neighbours' counts and shares take in part of that weight."]}, "run_times": {"this_property": ["Our DFT code, r²SCAN single point with density of states, 2 runs (9 atoms, 225 k-points, 1,377-point k-mesh for the density of states): 55 to 59 s each on 4 vCPUs (AMD EPYC).", "Of these, the runs added for the analysis of the shells (methods run: r²SCAN) used 3.9 vCPU-minutes.", "Of these, the runs added for the analysis of the Fermi level (methods run: r²SCAN) used 3.7 vCPU-minutes.", "A calculation may also rest on runs that weren't added for it."]}}